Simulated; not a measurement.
{"formula": "Bi4Ge3O12", "space_group": "I-43d", "property": "the elastic constants, and the bulk, shear and Young's moduli, in a hybrid", "method": {"name": "small strains in a hybrid, starting from the crystal as relaxed in r²SCAN0", "program": "dft", "run_in": "r²SCAN0", "as_run": ["The DFT code strained the relaxed crystal in r²SCAN0. Its stresses are corrected for a coarse k-mesh by runs of r²SCAN."], "in_general": "The crystal is strained slightly along each independent direction, in the hybrid that relaxed it and its own magnetic order. Each cell's atoms are relaxed on a coarse k-mesh, and r²SCAN's change of stress on a fine one corrects for that, except in a magnetic or correlated insulator, or where a strain nearly closes r²SCAN's gap. The moduli are Hill's means at 0 K. The DFT code relaxes the crystal and each strained cell's atoms, and gives the stresses. Our own scripts combine them and fit the constants."}, "notes": ["The DFT code strained the relaxed crystal in r²SCAN0. Its stresses are corrected for a coarse k-mesh by runs of r²SCAN."], "values": {"bulk_modulus_in_GPa": 58, "shear_modulus_in_GPa": 48, "Young's_modulus_in_GPa": 112}, "structure": {"cell": {"a": 10.505}, "sites": [["Bi", "16c", 0.088, 0.088, 0.088], ["Ge", "12a", 0.375, 0, 0.25], ["O", "48e", 0.037, 0.1225, 0.6819]], "relaxed_in": "r²SCAN0", "starting_structure": "a measured one from the Crystallography Open Database"}, "notes_on_the_results": {"notes": ["Elastic constants in GPa (atoms relaxed under strains of about 1%): C₁₁ = 123, C₁₂ = 24.7, C₄₄ = 47.0.", "A polycrystal, by Hill's mean: bulk modulus 57.5 GPa, shear modulus 47.9 GPa, Young's modulus 112 GPa, Poisson's ratio 0.17.", "Held at the hybrid's lattice and not its own, and with its atoms relaxed, r²SCAN gives a bulk modulus of 61.6 GPa and a shear modulus of 46.2 GPa."]}, "run_times": {"this_calculation": ["r²SCAN relaxation in a fixed cell for the elastic constants, 3 runs (38 atoms, 32 k-points): from 45 s to 1.8 min (both of those: 6 steps) on 16 vCPUs (AMD EPYC), summing to 4.0 min.", "r²SCAN0 relaxation in a fixed cell for the elastic constants, 2 runs (38 atoms, 2×2×2 k-mesh, 5 steps): 6.5 to 9.8 min each on 16 vCPUs (AMD EPYC).", "r²SCAN single point for the elastic constants, 4 runs (38 atoms): from 25 s (2×2×2 k-mesh) to 66 s (32 k-points) on 4 vCPUs (Intel Xeon), summing to 3.1 min.", "Together these used 5.6 vCPU-hours."]}}